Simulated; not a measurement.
{"defect": "a vacancy of O", "place": "3.4 Å into the amorphous HfO₂ from interface 1, the upper (001) face of Ge under HfO₂", "stack": "HfO₂ on Ge(001)", "series": ["the O vacancy in a stack of HfO₂ on Ge(001), by its depth at interface 1, the upper (001) face of Ge under HfO₂"], "model": "The clean cell has 215 atoms and is 11.4 × 11.4 Å in the plane. It repeats 15 Å of Ge and 13 Å of amorphous HfO₂, with no vacuum. The cell is a periodic stack of 15 Å of Ge(001), at its own r²SCAN lattice in the plane, and 13 Å of amorphous HfO₂, of about 10.0 g/cm³. The channel's two faces have 24 Ge–O and 4 Ge–H bonds, and 2 Ge–Ge between their own atoms. The film has just enough oxygen to close every shell. The learned potentials NEP89 and PET-MAD melted the film and cooled it over about 160 ps, with restraints that kept the faces' chosen bonds, the layers and a small dipole, and kept it from crystallising. It was chosen from several such quenches for a clean gap and a weak field in the channel, in r²SCAN. r²SCAN made and undid 12 defects in it, to let it settle, and relaxed its atoms and its period. A real interface has many local structures, and this is only one model.", "method": "Plane-wave PAW DFT in our DFT code, with waves that fade out about a cutoff of 510 eV and end at 561, the one k-point (¼, ¼, ¼) and 0.01 eV of Gaussian smearing. The meta-GGA r²SCAN and the screened hybrid HSE06 each relaxed all the atoms, at a fixed lattice. The learned potential PET-MAD, which knows no charge, relaxed 36 starts near this site and proposed 6 forms. Rough neutral single points, and then the relaxed states' orbitals, suggested which charges could be stable with the Fermi level between about -1.6 and 2.5 eV on HSE06's scale below. No charge past ±4 was tried, nor past ±2 in a cell that differs from the clean one only by an O atom or an added H. r²SCAN relaxed the likeliest forms, and some that were built by rule, with the charge +2, +1 or 0. In each charge that it held, it also relaxed any new form among the lowest two that another learned potential found from those forms and 32 or more distortions. That search had two rounds, whose starts and forms are counted together, repeats included. The second had more and other distortions, and handed up to twice as many forms to r²SCAN. HSE06 relaxed the lowest of them and further starts, with the charge +2 or 0. Each charge's lowest state was then solved again, in every functional, with a free spin and a search for lower electronic states. A charge counts only if it stays at the defect. Its periodic images are removed by this study's own solution of Komsa and Pasquarello's model, with a Gaussian charge and a fitted dipole between layers of calculated permittivity, lined up at the far atoms. As a check, HSE06 relaxed each state again in a cell of twice the area, without that search. A layer's band edges are calculated apart, in the same functional on a k-mesh, and lined up by the potential at its inner atoms. They are the bulk material's, and lack a thin layer's confinement, though a monolayer's are those of the lone sheet. A crystal's have r²SCAN's shift from spin–orbit coupling, which nothing else has, and a glass's lie in the tails of its bands. No energy has vibrations or temperature.", "known_errors": "Against 10 measured levels of dangling bonds at Si and SiC under SiO₂, HSE06 was 0.58 eV off on average (28% of the gap). That failed our check, as it did no better between like cases than predicting no change. On Si its +1/0 levels were on average 0.31 eV too low (28%), and its 0/−1 levels 0.13 eV too high (12%). On SiC those of a C adatom over a second-layer C, which may not be the measured centre, were 2.01 eV too high (62%). Against 46 measured levels of main-group defects in bulk crystals, placed in the middle of such stacks' channels, HSE06 gave a value for 43, and was 0.13 eV off on average (7% of the gap). That missed our marks, but beat predicting no change between like cases. Against 24 measured levels of transition metals placed likewise, HSE06 was 0.18 eV off on average (13% of the gap). That passed our check. Against 9 measured levels in insulators, which are less surely assigned, HSE06 gave a value for 7, and was 0.54 eV off on average (8% of the insulator's calculated gap), mostly too low. That missed our marks, but beat predicting no change between like cases. Against 36 measured valence offsets at insulators, HSE06 was 0.73 eV off on average (36% of their size), mostly too low. That missed our marks, but beat predicting no change between like cases. HSE06's isotropic hyperfine couplings were a median of 22% from 9 measured ones. That missed our marks, but beat predicting no change between like cases. This stack's HSE06 barrier for holes from Ge into amorphous HfO₂, as a mean over its interfaces, is 0.86 eV (32%) under the median of 6 laboratories' measurements, which span 0.6 eV. This stack's HSE06 barrier for electrons from Ge into amorphous HfO₂, as a mean over its interfaces, is 1.05 eV (53%) over the median of 3 laboratories' measurements. A 4×4 k-mesh moved r²SCAN's formation energies of seven defects by up to 0.03 eV (about 1%) in a stack on Si that is 12 Å wide, and a Si vacancy's by 0.18 eV (about 5%) in one of 11 Å. The search for forms had one round unless the method says two, and it can miss a lower one, above all in a glass. After one round, a harder search put some charge over 0.1 eV lower in r²SCAN in 18 of 70 random defects, by 0.55 eV on average (19% of those formation energies) and up to 1.3. After two, a third round did so in 8 of 50 others, by 0.47 eV on average (23% of those formation energies) and up to 1.0. A state with fewer than two unpaired electrons had our DFT code's light search for lower electronic states, and its standard one lowered none of 180 such states. In 139 defects, VASP's r²SCAN levels on the same structures differed by 0.02 eV on average (0.8% of the first layer's HSE06 gap).", "notes": ["In HSE06's charge 0 every held start rebonded, so that the defect left the site at which it was made, or spread into the glass. A level to a charge that stayed includes that rearrangement, which needn't be undone when the carrier returns.", "No vacancy was annealed. An ionic glass can close up around an ionised one, so charge +2 may reach lower forms, which would raise its levels. In two bulk cells of amorphous IGZO, anneals gained 0.5 to 0.9 eV, though much of that may have been the glass's own ageing.", "The defect may have further levels in its own layer's wider gap, since a charge whose orbital lies in the bands of Ge can't be kept on it here.", "In the cell of twice the area, the stack rearranged far from the defect in charge +2 and 0, so that gives no check."], "conventions": "Edges, levels and orbitals count from each functional's own valence edge of Ge, where that layer comes nearest to the defect. A formation energy has the Fermi level there, and exchanges atoms with O₂ molecules. Atoms keep their numbers in the clean stack. The near atoms' places count from the defect's centre, with z across the layers. Each is at its periodic image nearest that, so a bond may cross the cell's edge. An IAO charge is an atom's charge in our DFT code's intrinsic atomic orbitals. A distortion includes any shift of whole layers against each other, which so small a cell can exaggerate.", "the_site_in_the_clean_stack_in_HSE06": {"atoms": [{"atom": "O115", "bonds_angstrom": ["Hf 2.113", "Hf 2.139", "Hf 2.172"], "bond_angles_degrees": [100.5, 105.7, 152.7], "iao_charge": -0.81}], "distances_between_its_neighbours_angstrom": [3.3, 3.44, 4.13]}, "band_edges_eV": {"HSE06": {"Ge": {"valence": 0.0, "conduction": 0.67}, "amorphous HfO₂": {"valence": -1.91, "conduction": 3.64}}, "HISS": {"Ge": {"valence": 0.0, "conduction": 0.93}, "amorphous HfO₂": {"valence": -2.23, "conduction": 4.13}}, "TASK": {"Ge": {"valence": 0.0, "conduction": 0.73}, "amorphous HfO₂": {"valence": -1.49, "conduction": 3.83}}, "r²SCAN": {"Ge": {"valence": 0.0, "conduction": 0.26}, "amorphous HfO₂": {"valence": -1.37, "conduction": 3.07}}, "G₀W₀ from HSE06, in the bulk crystal, on HSE06's scale, with no like correction to the defect's levels": {"known_error": "G₀W₀'s edges aren't shown to be better than the hybrids'."}}, "lowest held charges as the Fermi level rises through the gap of Ge": {"HSE06": ["+2", "0"], "HISS": ["+2", "0"], "TASK": ["+2", "0"], "r²SCAN": ["+2"]}, "charge_transition_levels": [{"charges": "+2/0", "against Ge": {"in the gap": ["HSE06", "HISS", "TASK"], "over the conduction edge": ["r²SCAN"]}, "in_HSE06": {"both_charges_can_be_the_lowest": true, "mass_weighted_distortion_angstrom_root_u": 16.9, "that without the shift of the whole Ge against the rest": 15.3, "note": "The two charges differ in their bonds, so the distortion and any relaxation energy include that rebonding, which may have a barrier.", "from the edges of Ge, eV": {"under_conduction": 0.15}, "from the edges of amorphous HfO₂, eV": {"over_valence": 2.42, "under_conduction": 3.13}}}], "charge_states": [{"charge": "+2", "formation_energy_eV": {"r²SCAN": 2.44}, "in_HSE06": {"net_spin_moment_mu_B": 0, "atoms": [{"atom": "Hf137", "bonds_angstrom": {"O186": 1.975, "O172": 2.008, "O167": 2.033, "O211": 2.078, "O93": 2.318, "O89": 2.382}, "iao_charge": 1.55, "iao_charge_in_the_clean_stack": 1.56}, {"atom": "Hf122", "bonds_angstrom": {"O151": 1.937, "O146": 2.06, "O169": 2.074, "O175": 2.127, "O92": 2.219, "O97": 2.229}, "iao_charge": 1.55, "iao_charge_in_the_clean_stack": 1.6}, {"atom": "Hf166", "bonds_angstrom": {"O124": 2.028, "O179": 2.088, "O190": 2.125, "O204": 2.256, "O173": 2.27, "O125": 2.279, "O167": 2.357, "O170": 2.416}, "iao_charge": 1.57, "iao_charge_in_the_clean_stack": 1.58}, {"atom": "O125", "bonds_angstrom": {"Hf153": 2.033, "Hf166": 2.279, "Hf202": 2.385, "Hf119": 2.434}, "bond_angles_degrees": [87.4, 90.9, 92.0, 103.9, 134.6, 135.2], "iao_charge": -0.8, "iao_charge_in_the_clean_stack": -0.79}, {"atom": "O130", "bonds_angstrom": {"Hf191": 2.042, "Hf203": 2.076, "Hf214": 2.124}, "bond_angles_degrees": [100.8, 111.0, 146.0], "iao_charge": -0.76, "iao_charge_in_the_clean_stack": -0.78}, {"atom": "Hf197", "bonds_angstrom": {"O211": 1.973, "O146": 2.01, "O174": 2.045, "O124": 2.054, "O143": 2.13, "O198": 2.66}, "iao_charge": 1.53, "iao_charge_in_the_clean_stack": 1.53}, {"atom": "O150", "bonds_angstrom": {"Hf131": 1.935, "Hf205": 1.939}, "bond_angles_degrees": [165.8], "iao_charge": -0.71, "iao_charge_in_the_clean_stack": -0.8}, {"atom": "Hf202", "bonds_angstrom": {"O198": 1.993, "O156": 2.06, "O208": 2.114, "O113": 2.119, "O175": 2.271, "O146": 2.317, "O125": 2.385}, "iao_charge": 1.55, "iao_charge_in_the_clean_stack": 1.49}], "distances_across_the_defect_angstrom": {"Hf137–Hf166": 3.97, "Hf137–Hf122": 4.45, "Hf122–Hf166": 4.57}, "new_bonds_angstrom": {"O92–Hf122": 2.22, "O97–Hf122": 2.23, "O103–Hf199": 2.38, "O121–Hf153": 2.65, "O125–Hf202": 2.39, "Hf131–O198": 2.41, "Hf162–O178": 2.37, "Hf166–O170": 2.42, "Hf166–O173": 2.27, "Hf197–O198": 2.66}, "broken_bonds_angstrom": {"Hf122–O125": 3.4, "O130–Hf197": 2.99, "O150–Hf202": 3.44, "Hf153–O198": 3.32, "O176–Hf199": 2.97}, "largest_move_of_a_host_atom_angstrom": {"within 5 Å": 0.88, "beyond": 0.77}, "included_correction_for_periodic_images_eV": 0.24, "near_atoms_angstrom": {"O146": [-1.34, 1.76, 0.18], "Hf137": [2.12, 0.22, -0.94], "O190": [-0.08, -1.92, 1.44], "O167": [2.24, -0.03, 1.07], "O92": [-1.01, -1.1, -2.0], "Hf122": [-2.33, 0.29, -0.88], "O172": [1.53, -1.69, -1.08], "O151": [-2.28, -1.21, 0.35], "Hf166": [-0.28, 2.66], "O211": [1.58, 2.18, -0.5], "Hf177": [-0.12, -2.78, -0.44], "O124": [0.75, 1.68, 2.2], "O125": [-1.68, 0.31, 2.46], "Hf197": [0.2, 2.95, 0.68], "O89": [1.01, 0.31, -3.04], "Ge81": [-0.86, -3.61], "Hf119": [-2.2, -2.06, 2.39], "O175": [-3.9, 1.26, 0.18], "Hf202": [-2.82, 2.32, 1.87], "O186": [3.9, -0.59, -1.24], "O179": [1.58, -1.89, 3.47], "O93": [3.06, 1.71, -2.44], "O97": [-3.12, 1.79, -2.33], "O204": [-0.86, -1.54, 3.94], "O169": [-3.97, -0.82, -1.48], "O198": [-1.32, 3.18, 2.85], "O174": [-0.26, 4.48, -0.59], "O170": [2.56, 0.38, 3.75], "O173": [-0.09, 0.79, 4.57], "O143": [0.81, 4.27, 2.23], "Hf214": [3.52, 3.31, -1.1], "Hf153": [-2.33, 0.42, 4.39], "O113": [-3.28, 3.79, 0.42], "O130": [2.57, 4.7, 0.2], "O156": [-3.75, 1.66, 3.59], "Hf191": [2.93, 4.23, 2.15], "Hf203": [1.34, -5.65, -1.13], "O150": [-1.69, 5.53, 1.43], "Hf205": [-2.0, -5.62, -0.47], "O208": [-4.0, 3.87, 2.69], "Hf131": [-0.95, 5.53, 3.22]}}}, {"charge": "0", "formation_energy_eV": {"HSE06": 2.77, "HISS": 3.04, "r²SCAN": 2.99}, "in_HSE06": {"net_spin_moment_mu_B": 0, "atoms": [{"atom": "Hf137", "bonds_angstrom": {"O92": 2.031, "O172": 2.086, "O211": 2.105, "O167": 2.179, "O186": 2.211, "O93": 2.283, "O89": 2.321}, "iao_charge": 1.57, "iao_charge_in_the_clean_stack": 1.56}, {"atom": "Hf122", "bonds_angstrom": {"O92": 1.994, "O151": 2.037, "O146": 2.098, "O97": 2.15, "O175": 2.208, "O169": 2.209}, "iao_charge": 1.58, "iao_charge_in_the_clean_stack": 1.6}, {"atom": "Hf166", "bonds_angstrom": {"O124": 2.049, "O190": 2.099, "O179": 2.117, "O125": 2.214, "O167": 2.227, "O173": 2.268, "O204": 2.345, "O170": 2.507}, "iao_charge": 1.56, "iao_charge_in_the_clean_stack": 1.58}, {"atom": "Ge81", "bonds_angstrom": {"O89": 1.891, "Ge75": 2.531, "Ge78": 2.576}, "bond_angles_degrees": [91.0, 92.8, 101.4], "iao_charge": 0.29, "iao_charge_in_the_clean_stack": 0.92}, {"atom": "O92", "bonds_angstrom": {"Hf122": 1.994, "Hf137": 2.031}, "bond_angles_degrees": [161.2], "iao_charge": -0.78, "iao_charge_in_the_clean_stack": -0.82}, {"atom": "Hf177", "bonds_angstrom": {"O172": 2.049, "O136": 2.057, "O190": 2.063, "O151": 2.095, "O116": 2.171, "O148": 2.194}, "iao_charge": 1.53, "iao_charge_in_the_clean_stack": 1.58}, {"atom": "Hf119", "bonds_angstrom": {"O159": 2.005, "O195": 2.053, "O204": 2.112, "O190": 2.226, "O192": 2.246, "O148": 2.288, "O125": 2.532}, "iao_charge": 1.6, "iao_charge_in_the_clean_stack": 1.56}, {"atom": "O151", "bonds_angstrom": {"Hf122": 2.037, "Hf177": 2.095, "Hf145": 2.113}, "bond_angles_degrees": [110.1, 112.1, 137.7], "iao_charge": -0.76, "iao_charge_in_the_clean_stack": -0.73}], "distances_across_the_defect_angstrom": {"Hf137–Hf166": 3.91, "Hf137–Hf122": 3.97, "Hf122–Hf166": 4.39}, "new_bonds_angstrom": {"O92–Hf122": 1.99, "O92–Hf137": 2.03, "O97–Hf122": 2.15, "O103–Hf199": 2.47, "Hf119–O148": 2.29, "Hf131–O198": 2.35, "Hf162–O178": 2.43, "Hf166–O170": 2.51, "Hf166–O173": 2.27}, "broken_bonds_angstrom": {"Ge81–O92": 2.8, "O92–Hf177": 3.35, "Hf119–O151": 3.12, "Hf122–O125": 3.2, "Hf128–O201": 2.94, "O130–Hf197": 2.87, "O133–Hf194": 2.93, "O150–Hf202": 3.14, "Hf153–O198": 3.22, "O176–Hf199": 2.9}, "largest_move_of_a_host_atom_angstrom": {"within 5 Å": 2.62, "beyond": 0.63}, "included_correction_for_periodic_images_eV": -0.05, "near_atoms_angstrom": {"O92": [-0.28, 0.52, -1.24], "Hf137": [1.73, 0.32, -1.06], "O167": [2.05, 0.01, 1.08], "Hf122": [-2.23, 0.56, -0.8], "O151": [-1.89, -1.43, -0.56], "O190": [-0.18, -1.97, 1.5], "O172": [1.45, -1.01], "Hf166": [0.44, -0.28, 2.58], "O146": [-1.53, 2.13, 0.41], "Hf177": [-0.25, -2.73, -0.41], "O211": [1.64, 2.32, -0.4], "O124": [0.64, 1.72, 2.21], "O125": [-1.71, 0.17, 2.34], "Hf197": [0.18, 3.08, 0.69], "O89": [1.27, -0.06, -3.3], "Ge81": [-0.24, -1.19, -3.46], "O186": [3.76, -0.54, -1.25], "Hf119": [-2.18, -2.32, 2.42], "O93": [2.84, -2.44], "O148": [-2.05, -3.58], "O175": [-3.97, 1.43, 0.25], "O179": [1.53, -1.86, 3.47], "O97": [-3.08, 1.86, -2.28], "O169": [-4.0, -0.63, -1.35], "O116": [1.22, -4.09, 0.41], "O204": [-0.92, 3.96], "Hf145": [-3.69, -2.54, -0.48], "O170": [2.55, 0.39, 3.76], "O173": [-0.14, 0.75, 4.52], "O136": [-0.64, -4.46, -1.44], "O195": [-4.0, -2.05, 1.51], "O192": [-3.43, -1.29, 3.98], "Ge78": [-1.68, 0.11, -5.15], "O159": [-2.38, -4.06, 3.4], "Ge75": [0.91, -2.53, -5.27]}}}], "to_add_to_HSE06's_formation_energies_eV": {"with O from amorphous HfO₂ that is in equilibrium with the element Hf": -5.2}, "charges_tried_and_not_held": {"r²SCAN": {"+1": "an electron lay in the stack's own empty states, wholly or in part"}}, "agreement_of_the_functionals": {"formation_energies_of_one_sign": "2 of 2"}, "run_times": ["r²SCAN relaxation in our DFT code, 8 runs (214 to 215 atoms): 202 to 1,183 s each on 16 vCPUs (AMD EPYC, Intel Xeon).", "search of the defect's forms with the learned potential PET-MAD, 2 runs (214 atoms): 225 to 269 s each on 16 vCPUs (AMD EPYC).", "r²SCAN single point with a search for lower states in our DFT code, 3 runs (214 to 215 atoms): 225 to 466 s each on 32 vCPUs (AMD EPYC, AMD EPYC 9755, Intel Xeon).", "r²SCAN rough single points on the proposed forms in our DFT code (214 atoms): 152 s on 16 vCPUs (AMD EPYC).", "relaxations with a learned potential, and not DFT, 4 runs (214 atoms): 8 to 17 s each on one shared H100.", "HSE06 relaxation in our DFT code (215 atoms): 27 s on one H200.", "HSE06 single point with a search for lower states in our DFT code (215 atoms): 64 s on one H200.", "HSE06 relaxation in our DFT code, 2 runs (214 atoms): 525 to 536 s each on 32 vCPUs (AMD EPYC, Intel Xeon).", "HSE06 single point with a search for lower states in our DFT code, 2 runs (214 atoms): 1,047 to 1,317 s each on 60 vCPUs (AMD EPYC).", "HISS single point with a search for lower states in our DFT code, 2 runs (214 atoms): 86 to 88 s each on one H100.", "HISS single point with a search for lower states in our DFT code (215 atoms): 97 s on one H200.", "TASK single point with a search for lower states in our DFT code, 2 runs (214 atoms): 19 s each on one H100.", "TASK single point with a search for lower states in our DFT code (215 atoms): 187 s on 32 vCPUs (AMD EPYC).", "r²SCAN relaxation in our DFT code (215 atoms): 16 s on one H100.", "HSE06 relaxation in our DFT code, 3 runs (429 to 430 atoms): 68 to 99 s each on one H100."]}